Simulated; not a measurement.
{"formula": "CaFe4Sb12", "space_group": "Im-3", "property": "relaxed structure and ground state", "method": {"name": "PBE+D3", "program": "dft", "in_general": "The crystal is relaxed with density functional theory in a plane-wave PAW code, using PBE+D3, with spin. That is PBE, a GGA functional, with the D3(BJ) correction for dispersion forces. DFT starts from a learned potential's guess (PET-MAD or PET-OMat) where that lies near the starting structure, and from the starting structure too where the guess goes far. A few collinear magnetic orders are tried wherever a moment survives, and the relaxation keeps the starting symmetry unless such an order lowers it. All this is at 0 K, for perfectly ordered crystals, without zero-point energy, spin–orbit coupling or a Hubbard U."}, "structure": {"cell": {"a": 9.078}, "sites": [["Ca", "2a", 0, 0, 0], ["Fe", "8c", 0.25, 0.25, 0.25], ["Sb", "24g", 0, 0.1615, 0.3348]], "relaxed_in": "PBE+D3", "starting_structure": "a calculated one from the Materials Project", "before_relaxation": {"space_group": "Im-3", "cell": {"a": 9.159}, "sites": [["Ca", "2a", 0, 0, 0], ["Fe", "8c", 0.25, 0.25, 0.25], ["Sb", "24g", 0, 0.1606, 0.3349]]}}, "values": {"volume_Å3_per_atom": 22.0, "density_g_per_cm3": 7.66, "formation_energy_eV_per_atom": -0.213, "band_gap_eV": 0.0, "magnetic_order": "ferromagnetic", "net_spin_moment_μB_per_formula_unit": 1.98, "largest_atomic_spin_moment_μB": 0.56}, "notes_on_the_results": {"notes": ["Relaxed CaFe₄Sb₁₂: space group Im-3, 17 atoms in the primitive cell, 22.00 Å³ per atom, 7.66 g/cm³", "Neighbours: Ca has 12 Sb at 3.37 Å [distorted icosahedron]. Fe has 6 Sb at 2.53 Å [octahedron, angles 85 to 95°]. Sb has 2 Fe at 2.53 Å (128° apart), 2 Sb at 2.93 and 3.00 Å and 1 Ca at 3.37 Å. The shortest Ca–Fe distance is 3.93 Å.", "Formation energy: −0.213 eV per atom, from fcc Ca (space group Fm-3m), ferromagnetic bcc Fe (space group Im-3m) and rhombohedral Sb (space group R-3m).", "Magnetism: ferromagnetic, with a net moment of 1.98 μB per formula unit (μ₀M = 0.062 T). The moments within atomic spheres, whose radii are about 0.4 of each atom's shortest bond and so grow with it, are Ca −0.04, Fe 0.56 μB.", "This is the lowest state found from 11 collinear starts. On the structure relaxed from parallel spins, rougher runs with fewer k-points give the states these energies in meV per Fe, by the share of Fe–Fe pairs that are opposed: parallel, 0; 1/3 at 4.54 Å and 2/3 at 6.42 Å, +11.7; 1/6 at 4.54 Å and 1/3 at 6.42 Å, +12.0; 1/3 at 4.54 Å and half at 6.42 Å, +18.0; all at 4.54 Å and none at 6.42 Å, +18.6. With each relaxed and with the full k-points, the best other state lies 11.3 meV per Fe higher. The list leaves out further states, from +21 up.", "Band gap (PBE+D3): none, so it is a metal. The density of states at the Fermi level, averaged over about 0.1 eV, is 0.79 per eV per atom. Its spin polarisation is 97%, in favour of the minority spin. It isn't a half-metal: the majority spin has a gap of 0.33 eV, but the Fermi level lies 0.23 eV below it."]}, "run_times": {"this_calculation": ["PBE+D3 single point, 8 runs (17 atoms): from 7 s (3×3×3 k-mesh, spin-polarised) to 2.5 min (256 k-points, spin-polarised) on 4 vCPUs, summing to 11 min.", "PBE+D3 single point, 11 runs (spin-polarised): from 9 s (34 atoms, 54 k-points, light settings) to 2.1 min (68 atoms, 64 k-points) on 16 vCPUs, summing to 6.7 min.", "PBE+D3 relaxation, 5 runs (spin-polarised): from 9 s (17 atoms, 5×5×5 k-mesh, 5 steps) to 94 s (68 atoms, 24 k-points, 5 steps) on 16 vCPUs, summing to 4.3 min.", "PBE+D3 single point with band energies, 2 runs (17 atoms, 256 k-points, spin-polarised): 16 s (bands at 43 k-points) and 30 s (bands at 34 k-points) on 16 vCPUs (AMD EPYC).", "s-dftd3, D3 dispersion energies at several volumes (17 atoms): 2 s on 4 vCPUs (AMD EPYC).", "Together these used 3.9 vCPU-hours."]}}